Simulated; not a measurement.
{"formula": "RbBF4", "space_group": "Pnma", "property": "surface energy and band edges", "of": {"face": "(1 0 0)", "termination": "Rb, with F at 0.12 Å beneath it as cut"}, "method": {"name": "r²SCAN on a slab, with HSE06 for the band edges that are marked so", "program": "our DFT code", "known_error": "In our tests on ten faces, ionisation energies were on average 0.4 eV off in HSE06 and 0.8 in r²SCAN, and up to 1.1 and 1.7 too low (MgO), and seven faces' affinities 0.3 and 0.4 eV off on average, and up to 0.9 and 1.2; the surface energy is untested."}, "notes": ["The band edges are the crystal's own, and leave out the face's states in the gap.", "The cut breaks 25.0 Rb–F (2.89 to 3.13 Å) bonds per nm², for the two new faces together.", "The slab is bare and stoichiometric. A learned potential (PET-OMat) chose its cut and starting positions, from which r²SCAN relaxed it, with its middle held. A reconstruction may have been missed.", "The remaining notes are on the crystal's structure and ground state.", "The gap of a halide in r²SCAN is typically 25 to 35% too narrow, by our tests."], "caution": "Some of these results are doubtful; see the notes after them.", "values": {"surface_energy_J_per_m2": 0.25, "ionisation_energy_eV": 8.43, "electron_affinity_eV": -0.52, "ionisation_energy_hse06_eV": 9.61, "electron_affinity_hse06_eV": -0.72, "filled_surface_states_above_valence_top_eV": 0.28, "tensile_surface_stress_averaged_over_directions_N_per_m": 0.0, "outer_atoms_move_out_from_slab_middle_A": {"Rb": -0.25}}, "structure": {"cell": {"a": 9.089, "b": 5.514, "c": 7.246}, "sites": [["Rb", "4c", 0.1858, 0.25, 0.1601], ["B", "4c", 0.0617, 0.25, 0.6934], ["F", "4c", 0.173, 0.25, 0.5599], ["F", "4c", 0.4228, 0.25, 0.8882], ["F", "8d", 0.0772, 0.0428, 0.8057]], "relaxed_in": "r²SCAN", "starting_structure": "a calculated one from the Materials Project", "slab": {"atoms": 72, "thickness_A": 27.3, "surface_cell": {"a": 5.51, "b": 7.25, "gamma": 90.0}}}, "ground_state": {"method": "r²SCAN", "program": "our DFT code", "energy_above_hull_meV_per_atom": 0, "magnetic_order": "none"}, "notes_on_the_results": {"notes": ["The slab's lowest empty level lies 0.7 eV below the crystal's conduction band. It isn't counted as a state of the face, since it is bound by under 0.7 eV, if at all, and so probably spreads into the vacuum.", "The gap is wider than any in our tests, so the band edges may be off by more than in those.", "Another cut of this face gives 0.24 J/m².", "The remaining notes are on the crystal's structure and ground state.", "Only estimates put some other structures of this formula higher, so one may still be lower. They rest partly on a stored DFT result in ABINIT's r²SCAN, shifted by a fit to the scale of our DFT code's r²SCAN, and partly on a structure that a learned potential relaxed, and DFT didn't."]}, "run_times": {"this_property": ["The learned potential PET-OMat, first guess at the structure, which DFT may not use (24 atoms): 10 s on 4 vCPUs (AMD EPYC).", "The learned potential PET-OMat, screening and relaxations of candidate slabs, 4 runs: from 2.1 min (at most 128 atoms, 1 face) to 7.7 min (at most 128 atoms, 12 faces) on 16 vCPUs, summing to 19 min.", "Our DFT code, r²SCAN relaxation in a fixed cell, 8 runs (cell with vacuum): from 16 s (48 atoms, 6 k-points, 6 steps) to 89 s (120 atoms, 6 k-points, 7 steps) on 16 vCPUs, summing to 6.3 min.", "Our DFT code, r²SCAN single point, 10 runs (cell with vacuum): from 10 s (48 atoms, 6 k-points) to 43 s (120 atoms, 6 k-points) on 16 vCPUs, summing to 3.3 min.", "Our DFT code, r²SCAN single point, 5 runs: from 11 s (24 atoms, 42 k-points) to 41 s (48 atoms, 6 k-points, cell with vacuum) on 4 vCPUs (Intel Xeon), summing to 2.3 min.", "Our DFT code, r²SCAN single point with band energies, 4 runs (cell with vacuum): from 38 s (72 atoms, 12 k-points, bands at 18 k-points) to 97 s (120 atoms, 6 k-points, bands at 14 k-points) on 16 vCPUs, summing to 4.2 min.", "Our DFT code, r²SCAN single point with band energies, 2 runs (24 atoms, bands at 1 k-point): 10 s (18 k-points) and 24 s (24 k-points) on 4 vCPUs (Intel Xeon).", "Our DFT code, HSE06 single point with band energies (24 atoms, 18 k-points, bands at 3 k-points): 15 s on 16 vCPUs (AMD EPYC).", "Our DFT code, HSE06 single point, 4 runs (cell with vacuum): from 50 s (48 atoms, 6 k-points) to 66 s (72 atoms, 2 k-points) on 16 vCPUs, summing to 3.7 min.", "Together these used 10 vCPU-hours.", "These runs were for 4 cuts of its faces together."]}}